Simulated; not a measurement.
{"formula": "Y3Pd2Ga3Ge", "space_group": "P-62m", "property": "plasma frequency and Fermi velocity", "method": {"name": "r²SCAN", "program": "The DFT code and BoltzTraP2 26.3.1", "known_error": "In our tests on 28 metals, its plasma frequencies missed the measured ones by 13% in the median and were mostly too high, most of all in the magnets Fe and FeSn, at 1.7 and 2.6 times the measured."}, "notes": ["BoltzTraP2 interpolated the bands from 273 irreducible k-points. The sums over the Fermi surface are at 300 K, without spin–orbit coupling. The plasma frequency is Drude's, unscreened. All electrons are taken to have one mean free path λ, which isn't calculated. Correlations that make electrons heavier are left out."], "values": {"plasma_frequency_eV": 3.3, "rms_fermi_velocity_1e5_m_per_s": 5.32, "resistivity_times_mean_free_path_1e-16_ohm_m2": 25.3, "lowest_plasma_frequency_eV": 2.81, "highest_plasma_frequency_eV": 4.1, "resistivity_times_mean_free_path_along_best_axis_1e-16_ohm_m2": 18.4, "resistivity_times_mean_free_path_along_worst_axis_1e-16_ohm_m2": 31.0}, "structure": {"cell": {"a": 7.415, "c": 3.786}, "sites": [["Y", "3f", 0.3947, 0, 0], ["Pd", "2d", "1/3", "2/3", 0.5], ["Ga", "3g", 0.7297, 0, 0.5], ["Ge", "1a", 0, 0, 0]], "relaxed_in": "r²SCAN", "starting_structure": "a calculated one from the Open Quantum Materials Database"}, "ground_state": {"method": "r²SCAN", "program": "dft", "energy_above_hull_meV_per_atom": 107, "magnetic_order": "none"}, "notes_on_the_results": {"notes": ["The plasma frequency is 2.81 eV in the ab plane and 4.10 along c, with a root mean square of 3.30. On their own k-mesh, these sums have 0.29 states per eV and atom at the Fermi level.", "The resistivity times λ is 31.0 × 10⁻¹⁶ Ω m² in the ab plane and 18.4 along c, with a harmonic mean of 25.3."]}, "run_times": {"this_property": ["r²SCAN single point with band energies, 2 runs (9 atoms, 297 k-points): 34 s (bands at 56 k-points) and 49 s (bands at 108 k-points) on 4 vCPUs (Intel Xeon).", "r²SCAN single point with band energies, 3 runs (9 atoms, 297 k-points): from 10 s (bands at 273 k-points) to 35 s (bands at 320 k-points) on 16 vCPUs, summing to 63 s.", "BoltzTraP2, band interpolation and Boltzmann transport, 3 runs (9 atoms, 7 bands): from 4 s (56 irreducible k-points) to 6 s (108 irreducible k-points) on 4 vCPUs (AMD EPYC), summing to 15 s.", "Together these used 23 vCPU-minutes."]}}